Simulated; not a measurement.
{"material": "amorphous Si₈₉Ge₁₁ oxide", "family": "silicate glasses and oxynitrides", "design": {"base": "Si", "second": "Ge", "second_percent": 11, "third": null, "third_percent": 0, "fourth": null, "fourth_percent": 0, "nitrogen": 0}, "nominal_atomic_percent": {"Ge": 3.67, "O": 66.67, "Si": 29.67}, "method": "One cell of this glass, which learned potentials quenched from the melt and DFT then relaxed. One cell's values scatter about the glass's. Springs kept the hot anions from pairing. So fast a quench leaves more disorder than a real glass has, and the composition may really crystallise or unmix. VASP then calculated the cells in r²SCAN+rVV10 at one k-point, without spin. A cell counts as relaxed if no force is over 0.15 eV/Å. A learned potential proposes how the ions follow a strain or a field, and directions in which it slides are pinned. That can leave one cell's modulus a fifth too high. The moduli are Voigt's averages, an upper bound. Neighbours are counted within 1.32 times the cation's usual distance to its three nearest anions, and their means are over the cations. The mean bond length averages each kind of bond's median. The formation energy is from the elements' crystals and molecules, whose runs had their own cutoff and k-meshes, with no correction. The electrons' responses are plain r²SCAN's. The spectrum is of independent electrons on a finer mesh, with the empty bands raised by HSE06's shift. Tauc's line is fitted where α is 30,000 to 100,000 per cm, and no gap is given where it ends well below the cells' lowest transitions. The index is at 633 nm, from ε∞ in a finite field, with that spectrum's dispersion.", "check_against_measurements": {"summary": "Against measurements on dense films and bulk glasses of oxides and oxynitrides, this method's mean error, and its root-mean-square error in a change, were: density 1% low and 5% (45 cases); Young's modulus 18% low and 21% (29 cases); index 1% high and 3% (34 cases); dielectric constant κ 3% low and 37% (76 cases); Tauc gap 13% low and 23% (31 cases, and 1 with no value). Over amorphous materials of all sorts, they were 1% high and 2% for 50 bond lengths, and 1% high and 13% for 53 coordination numbers. No formation energy or thermal conductivity was compared.", "properties": {"density": {"bar": "met", "least_change_taken_as_resolved": "12%"}, "Young's modulus": {"bar": "missed, with an error in a change of 21% (23% among films), against a bar of 11% and 64% for predicting no change", "least_change_taken_as_resolved": "26%"}, "refractive index": {"bar": "missed, with an error in a change of 4.1% among films, against a bar of 3.5% and 19% for predicting no change", "least_change_taken_as_resolved": "7%"}, "dielectric constant κ": {"bar": "missed, with an error in a change of 37% (45% among films), against a bar of 15% and 90% for predicting no change", "least_change_taken_as_resolved": "57%"}, "Tauc gap": {"bar": "missed, with an error in a change of 23%, against a bar of 9% and 39% for predicting no change", "least_change_taken_as_resolved": "26%"}, "mean bond length": {"bar": "missed, with an error in a change of 2.7% among films, against a bar of 2% and 22% for predicting no change", "least_change_taken_as_resolved": "4%"}, "mean coordination number": {"bar": "missed, with an error in a change of 13% (15% among films), against a bar of 10% and 69% for predicting no change", "least_change_taken_as_resolved": "17%"}}}, "atoms_in_the_cell": {"Ge": 4, "O": 66, "Si": 29}, "density_g_per_cm3": 2.407, "youngs_modulus_gpa": 52.657, "mean_coordination": 4.03, "mean_bond_length_angstrom": 1.64, "formation_energy_ev_per_atom": -2.8, "static_dielectric_constant": 3.948, "refractive_index": 1.482, "tauc_gap_ev": 5.281, "bulk_modulus_gpa": 39.065, "shear_modulus_gpa": 20.644, "electronic_dielectric_constant": 2.171, "hse06_gap_between_levels_at_gamma_ev": 5.45, "failures": [], "structure_from_the_learned_potential": {"cubic_cell_side_angstrom": 11.457, "positions_angstrom": {"Ge": [[6.188, 10.079, 10.841], [0.875, 5.322, 6.316], [3.437, 7.266, 2.308], [2.615, 7.121, 10.71]], "O": [[9.292, 7.16, 3.333], [1.779, 3.738, 2.99], [7.673, 10.484, 4.388], [5.365, 3.831, 9.798], [0.877, 6.68, 10.756], [8.903, 9.673, 2.24], [2.188, 6.046, 1.95], [6.027, 1.832, 8.247], [5.072, 6.657, 1.791], [1.125, 8.675, 5.413], [0.114, 3.942, 6.943], [9.804, 5.643, 11.293], [4.834, 4.758, 5.524], [7.456, 6.197, 10.161], [8.411, 0.797, 7.984], [1.058, 1.549, 10.887], [8.082, 7.874, 8.262], [2.942, 3.358, 10.788], [8.002, 2.986, 9.406], [10.528, 2.219, 8.691], [0.517, 1.579, 3.722], [8.364, 7.518, 0.913], [1.652, 2.665, 8.6], [5.618, 2.321, 4.755], [2.879, 7.902, 9.145], [5.491, 7.422, 8.602], [6.72, 4.436, 7.677], [6.976, 8.237, 3.23], [4.045, 9.376, 7.375], [4.962, 0.244, 3.181], [6.968, 8.644, 10.425], [4.521, 10.153, 10.336], [2.306, 5.049, 5.47], [11.201, 5.337, 2.831], [3.703, 5.773, 10.426], [5.843, 4.411, 3.116], [5.528, 9.305, 5.28], [6.261, 10.763, 7.434], [0.034, 0.189, 1.462], [8.789, 5.893, 6.7], [3.737, 6.829, 6.773], [6.136, 10.081, 1.144], [7.349, 0.537, 2.208], [4.853, 4.222, 0.83], [2.723, 8.789, 3.097], [10.139, 8.267, 6.709], [4.393, 0.139, 5.772], [8.919, 3.237, 6.963], [7.303, 5.209, 1.102], [0.573, 4.422, 0.621], [7.384, 4.277, 5.142], [4.882, 0.72, 0.592], [0.258, 7.948, 3.076], [7.781, 8.115, 5.676], [3.113, 1.841, 4.271], [0.808, 6.767, 7.316], [3.14, 8.036, 0.625], [2.279, 1.508, 1.799], [3.412, 1.005, 9.818], [3.799, 6.719, 4.054], [2.431, 10.963, 0.273], [11.196, 6.43, 5.156], [0.661, 10.46, 3.68], [9.728, 0.361, 3.419], [6.948, 11.393, 9.962], [11.427, 4.554, 9.513]], "Si": [[5.029, 10.282, 6.478], [1.392, 0.661, 0.742], [4.028, 7.863, 8.001], [5.889, 3.925, 4.627], [3.726, 5.93, 5.417], [10.809, 6.71, 3.513], [6.929, 7.488, 9.324], [8.364, 8.141, 2.379], [5.775, 5.202, 1.725], [5.806, 0.093, 1.81], [1.127, 4.877, 2.075], [8.679, 7.51, 6.835], [1.944, 2.171, 3.228], [6.968, 9.035, 4.644], [2.281, 2.147, 9.993], [0.108, 7.753, 6.225], [1.293, 8.988, 3.775], [8.256, 6.097, 0.13], [7.958, 4.49, 6.62], [11.381, 5.368, 10.917], [3.81, 11.431, 11.011], [4.547, 1.128, 4.493], [6.874, 0.437, 8.411], [8.977, 2.284, 8.281], [6.487, 3.297, 8.821], [11.294, 0.255, 3.086], [4.224, 4.319, 10.824], [0.195, 3.351, 8.477], [8.39, 11.016, 3.024]]}}, "structure_relaxed_by_dft": {"cubic_cell_side_angstrom": 11.424, "positions_angstrom": {"Ge": [[6.168, 10.041, 10.82], [0.873, 5.308, 6.294], [3.441, 7.27, 2.304], [2.594, 7.114, 10.694]], "O": [[9.28, 7.167, 3.337], [1.803, 3.748, 2.976], [7.615, 10.458, 4.37], [5.354, 3.839, 9.764], [0.855, 6.68, 10.738], [8.861, 9.658, 2.229], [2.191, 6.052, 1.922], [6.007, 1.828, 8.214], [5.076, 6.648, 1.793], [1.152, 8.664, 5.412], [0.096, 3.928, 6.906], [9.775, 5.604, 11.254], [4.84, 4.748, 5.515], [7.421, 6.164, 10.138], [8.386, 0.777, 7.959], [1.043, 1.535, 10.84], [8.063, 7.836, 8.24], [2.941, 3.319, 10.749], [7.984, 2.971, 9.379], [10.509, 2.198, 8.67], [0.505, 1.608, 3.71], [8.355, 7.482, 0.914], [1.661, 2.661, 8.552], [5.616, 2.303, 4.755], [2.845, 7.882, 9.124], [5.467, 7.411, 8.589], [6.721, 4.436, 7.651], [6.946, 8.197, 3.22], [4.007, 9.355, 7.367], [4.933, 0.236, 3.18], [6.969, 8.617, 10.406], [4.503, 10.087, 10.302], [2.311, 5.014, 5.463], [11.178, 5.339, 2.805], [3.665, 5.754, 10.39], [5.814, 4.375, 3.104], [5.486, 9.259, 5.269], [6.24, 10.713, 7.416], [0.011, 0.193, 1.467], [8.798, 5.876, 6.665], [3.723, 6.805, 6.764], [6.1, 10.034, 1.159], [7.31, 0.547, 2.191], [4.828, 4.214, 0.827], [2.749, 8.804, 3.098], [10.12, 8.255, 6.68], [4.368, 0.138, 5.768], [8.904, 3.215, 6.941], [7.288, 5.177, 1.111], [0.59, 4.398, 0.605], [7.385, 4.262, 5.112], [4.848, 0.701, 0.579], [0.286, 7.947, 3.074], [7.754, 8.096, 5.663], [3.103, 1.843, 4.26], [0.82, 6.748, 7.31], [3.148, 8.039, 0.626], [2.257, 1.502, 1.786], [3.39, 0.965, 9.762], [3.772, 6.705, 4.045], [2.4, 10.909, 0.269], [11.195, 6.421, 5.136], [0.664, 10.459, 3.692], [9.684, 0.369, 3.432], [6.912, 11.368, 9.944], [11.403, 4.549, 9.466]], "Si": [[4.998, 10.245, 6.467], [1.368, 0.65, 0.733], [4.0, 7.842, 7.99], [5.884, 3.904, 4.616], [3.721, 5.909, 5.407], [10.798, 6.708, 3.497], [6.909, 7.462, 9.303], [8.337, 8.122, 2.373], [5.758, 5.184, 1.724], [5.768, 0.088, 1.805], [1.141, 4.875, 2.054], [8.666, 7.492, 6.812], [1.94, 2.179, 3.214], [6.928, 9.0, 4.631], [2.272, 2.12, 9.944], [0.132, 7.745, 6.222], [1.317, 8.994, 3.775], [8.235, 6.062, 0.132], [7.96, 4.478, 6.591], [11.351, 5.347, 10.878], [3.779, 11.365, 10.965], [4.53, 1.124, 4.492], [6.847, 0.428, 8.386], [8.961, 2.26, 8.257], [6.472, 3.294, 8.791], [11.25, 0.275, 3.092], [4.202, 4.304, 10.788], [0.198, 3.337, 8.438], [8.347, 11.002, 3.017]]}}, "run_times": ["melt and quench on the learned potential PET-MAD-S 1.6 (with VASP's single points, to correct its pressure), 6 runs (99 to 102 atoms): 4,852 to 7,692 s each on 4 vCPUs (AMD EPYC).", "r²SCAN+rVV10 relaxation in VASP, 6 runs (99 to 102 atoms): 429 to 1,337 s each on 16 vCPUs (AMD EPYC, Intel Xeon).", "r²SCAN response to a field in VASP, 4 runs (99 to 102 atoms): 747 to 2,047 s each on 16 vCPUs (AMD EPYC, Intel Xeon).", "r²SCAN+rVV10 force constants in VASP, 4 runs (99 to 102 atoms): 870 to 1,333 s each on 16 vCPUs (AMD EPYC, Intel Xeon).", "r²SCAN+rVV10 elastic constants in VASP, 6 runs (99 to 102 atoms): 1,480 to 2,246 s each on 16 vCPUs (AMD EPYC, Intel Xeon).", "HSE06 levels in VASP, 4 runs (99 to 102 atoms): 151 to 197 s each on 16 vCPUs (AMD EPYC, Intel Xeon).", "r²SCAN optical spectrum in VASP, 4 runs (99 to 102 atoms): 364 to 738 s each on 16 vCPUs (AMD EPYC, Intel Xeon).", "r²SCAN response to a field in VASP (again, by damped steps, as the Born charges had missed their sum rule), 2 runs (99 to 102 atoms): 1,596 to 3,075 s each on 16 vCPUs (AMD EPYC)."]}